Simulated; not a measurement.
{"formula": "CeS2", "space_group": "P2_1/c", "property": "Bader charges", "method": {"name": "r²SCAN, with Bader's analysis of the density", "program": "our DFT code", "known_error": "In our tests on over 100 crystals, our DFT code's and VASP's mean charges of an element differed by 0.01 e in the median, and by about 0.3 e at most, in perchlorates, where our DFT code's match a calculation with all the electrons."}, "notes": ["Sites are numbered by element in the order of the structure's list, and are given only where an element's atoms differ by 0.05 e or more.", "A Bader charge is not an oxidation state: in a salt it's usually smaller, and in an alloy it also counts how the atoms share the space.", "Our own script averages the atoms' charges, and gives any maximum of the density on a bond between two like atoms of a non-metal or metalloid to those atoms.", "Electrons between the atoms, as in an electride, count as an atom's unless the density has a maximum there.", "The remaining notes are on the crystal's structure and ground state.", "r²SCAN leaves the 4f electron of trivalent Ce at the Fermi level, which can make an insulator a metal. A partly filled 4f shell has several states in r²SCAN, and a calculation can end in one that is up to 0.1 eV per atom above the lowest.", "r²SCAN can give a metal moments that are too large, or that the real one lacks, and can choose the wrong order."], "caution": "The crystal's structure or ground state is in some doubt; see the notes after the results.", "structure": {"cell": {"a": 8.152, "b": 4.083, "c": 8.122, "beta": 90.15}, "sites": [["Ce", "4e", 0.2229, 0.2121, 0.3718], ["S", "4e", 0.1345, 0.7395, 0.1258], ["S", "4e", 0.4971, 0.6525, 0.3937]], "relaxed_in": "r²SCAN", "starting_structure": "a calculated one from the Materials Project"}, "values": {"mean_charges_e": {"Ce": 1.88, "S": -0.94}, "charges_of_unlike_sites_e": {"S1": -1.25, "S2": -0.63}, "mean_basin_volumes_Å3": {"Ce": 19.3, "S": 24.1}}, "ground_state": {"method": "r²SCAN", "program": "our DFT code", "energy_above_hull_meV_per_atom": 8, "magnetic_order": "ferromagnetic", "kind_of_order_is_decided_in_this_method": false}, "notes_on_the_results": {"notes": ["The remaining notes are on the crystal's structure and ground state.", "The magnetic order is undecided, since the lowest states are too close to rank with confidence.", "The ground state's bands, in r²SCAN, touch or overlap only slightly, and that functional can close a real gap."]}, "run_times": {"this_property": ["Our DFT code, r²SCAN single point with Bader charges (12 atoms, 336 k-points, spin-polarised): 4.9 min on 16 vCPUs (AMD EPYC)."]}}